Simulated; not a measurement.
{"formula": "NpIr2P2", "space_group": "P4/nmm", "property": "Mössbauer parameters", "of": {"nucleus": "237Np"}, "method": {"name": "r²SCAN", "program": "dft", "known_error": "In our tests its isomer shifts missed 6 measured ones by 6 mm/s on average, of a range of 92."}, "notes": ["The parameters are for atoms at rest. They are calculated with harder PAW data than usual. Velocities are for the γ ray of 59.54 keV. The coupling is eQVzz, for the ground level's tabulated quadrupole moment Q of +3886 mb (Stone, IAEA, INDC(NDS)-0833, 2021).", "The isomer shift is against NpAl₂, from the density at the nucleus by a straight line that is fitted to the measured shifts of 6 sites. So few sites, of which only one is in a metal, make the known error itself unsure. The one of Np(VI) was missed by 16 mm/s when it was left out of the fit. We haven't compared this nucleus's calculated couplings with measured ones.", "Spin–orbit coupling is left out, which can move the gradients at and beside Np and Ir. In our tests it moved some heavy elements' by next to nothing, and Bi's in Bi₂Se₃ by over half.", "The gradients are those of the magnetic state, whose order, uneven filling of the orbitals or slight distortion can give a site a gradient or an asymmetry that the structure's symmetry forbids.", "The remaining notes are on the crystal's structure and ground state.", "A partly filled 5f shell has several states in r²SCAN, and a calculation can end in one that is up to 0.1 eV per atom above the lowest, with another gap and another ranking of the magnetic orders. In our tests, r²SCAN's volumes for metals with moments on uranium, plutonium or americium ran from 6% too small to 15% too large.", "The ground state's moments on neptunium are the spins alone, without the orbital moments that spin–orbit coupling brings. The real moments on neptunium, and their order, may be quite different, and in many such metals they vanish.", "DFT can miss strong correlation in the 5f bands of neptunium, so the real states at the Fermi level may be quite different.", "r²SCAN can give a metal moments that are too large, or that the real one lacks, and can choose the wrong order."], "structure": {"origin_choice": 2, "cell": {"a": 4.13, "c": 9.572}, "sites": [["Np", "2c", 0.25, 0.25, 0.2572], ["Ir", "2a", 0.75, 0.25, 0], ["Ir", "2c", 0.25, 0.25, 0.6137], ["P", "2b", 0.75, 0.25, 0.5], ["P", "2c", 0.25, 0.25, 0.8595]], "relaxed_in": "r²SCAN", "starting_structure": "a calculated one from the Alexandria database"}, "values": {"sites": {"Np": {"isomer_shift_mm_per_s": 22, "quadrupole_coupling_mm_per_s": null}}}, "ground_state": {"method": "r²SCAN", "program": "dft", "energy_above_hull_meV_per_atom": 0, "magnetic_order": "antiferromagnetic"}, "notes_on_the_results": {"notes": ["At Np the calculation gives a quadrupole coupling eQVzz of −4.11 mm/s, from Vzz = −2.10 along c (towards a neighbouring Ir) and η = 0.79, with Vzz in 10²¹ V/m².", "No quadrupole coupling is given as a value, since the f shell may be partly filled, and this calculation can't be relied on for which of its orbitals are filled.", "No hyperfine field is given, since at Np it usually comes mostly from the 5f electrons' orbital moment, which needs spin–orbit coupling."]}, "run_times": {"this_property": ["r²SCAN single point with electric field gradients, 2 runs (20 atoms, spin-polarised, 800 eV cutoff): 68 s (280 k-points) and 4.8 min (560 k-points) on 16 vCPUs."]}}